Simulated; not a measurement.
{"formula": "Ba8RhPd2Ag", "space_group": "P2/m", "property": "relaxed structure and formation energy", "method": {"name": "r²SCAN", "program": "dft", "known_error": "On alloys and other crystals with few anions or none in our tests, it missed measured formation enthalpies by 0.05 eV per atom and volumes by 1.5% on average. Its competing phases and elements may have used any of our builds. Put on one zero, their energies agreed within 0.13 meV per atom in nine of ten, but about one magnetic run in fifty ended in another state."}, "notes": ["A learned potential took the relaxation's first steps, and DFT finished it. No distortion of lower symmetry was looked for, except any that an order of spins or orbitals brings, so the crystal may be unstable against one.", "The hull is built from a list of measured and predicted phases of these elements, in the same method. Most of those were relaxed by a learned potential and then loosely by DFT, which in a few left the potential's cell as it was.", "In our tests the cohesive energies of 22 transition metals missed by 0.4 eV per atom on average, and a compound carries its elements' errors in proportion.", "The states at the Fermi level are averaged over about 0.1 eV.", "A label such as Ba1 counts that element's sites, in the structure's order.", "The formation energy is relative to bcc Ba, fcc Rh, fcc Pd (ferromagnetic in r²SCAN, unlike the real metal; the moments lower that metal by about 10 meV per Pd atom) and fcc Ag.", "Our list of phases has no other structure of this formula, so none was compared."], "values": {"formation_energy_eV_per_atom": -0.329, "energy_above_hull_meV_per_atom": 16, "cohesive_energy_eV_per_atom": 3.06, "band_gap_eV": 0.0, "states_at_fermi_level_per_eV_per_atom": 0.33, "unenhanced_sommerfeld_coefficient_mJ_per_K2_per_mol_of_atoms": 0.79, "density_g_per_cm3": 4.64, "volume_Å3_per_atom": 45.39, "magnetic_order": "none", "dimensions_of_bonding": 3, "is_polar": false, "nearest_neighbours_Å": {"Ba–Rh": 3.07, "Ba–Pd": 3.16, "Ba–Ag": 3.32}, "neighbours": {"Ba1": "1 Rh at 3.13 Å and 2 Pd at 3.24 Å", "Ba2": "2 Pd at 3.16 Å and 1 Ag at 3.36 Å", "Ba3": "1 Rh at 3.07 Å, 1 Pd at 3.21 Å and 1 Ag at 3.32 Å", "Rh": "6 Ba (4 at 3.07 and 2 at 3.13 Å) [octahedron]", "Pd": "6 Ba (2 at 3.16, 2 at 3.21 and 2 at 3.24 Å) [octahedron, angles 81 to 95°]", "Ag": "6 Ba (4 at 3.32 and 2 at 3.36 Å) [octahedron, angles 81 to 99°]"}, "lowest_mixture_of_other_formulas": [{"formula": "Ba2Pd", "space_group": "R3m", "share_of_atoms": 0.5, "formation_energy_eV_per_atom": -0.452, "structure_is_from": "OQMD"}, {"formula": "Ba3Rh", "space_group": "C2/m", "share_of_atoms": 0.333, "formation_energy_eV_per_atom": -0.224, "structure_is_by_analogy": true}, {"formula": "BaAg", "space_group": "Pnma", "share_of_atoms": 0.167, "formation_energy_eV_per_atom": -0.267, "structure_is_from": "the Materials Project"}], "energy_above_that_mixture_meV_per_atom": 16}, "structure": {"cell": {"a": 7.577, "b": 9.398, "c": 7.65, "beta": 90.47}, "sites": [["Ba", "2m", 0.2722, 0, 0.694], ["Ba", "2n", 0.2936, 0.5, 0.6724], ["Ba", "4o", 0.2185, 0.232, 0.1848], ["Rh", "1a", 0, 0, 0], ["Pd", "2l", 0.5, 0.2442, 0.5], ["Ag", "1b", 0, 0.5, 0]], "relaxed_in": "r²SCAN", "before_relaxation": {"source": "a calculated one from the Alexandria database", "space_group": "P2/m", "cell": {"a": 7.564, "b": 9.458, "c": 7.724, "beta": 90.3}, "sites": [["Ba", "2m", 0.2601, 0, 0.6803], ["Ba", "2n", 0.2809, 0.5, 0.6619], ["Ba", "4o", 0.2317, 0.2331, 0.1732], ["Rh", "1a", 0, 0, 0], ["Pd", "2l", 0.5, 0.2443, 0.5], ["Ag", "1b", 0, 0.5, 0]]}}, "notes_on_the_results": {"notes": ["No lower state came from starting with parallel spins."]}, "run_times": {"relaxation_and_ground_state": ["The learned potential PET-MAD, first guess at the structure, which DFT may not use (12 atoms): 12 s on 4 vCPUs (Intel Xeon).", "r²SCAN single point, 2 runs (12 atoms): 20 s (72 k-points, light settings) and 63 s (3×3×3 k-mesh, spin-polarised) on 4 vCPUs (AMD EPYC).", "r²SCAN single point, 2 runs (12 atoms, 72 k-points, spin-polarised, light settings): 17 to 24 s each on 16 vCPUs (AMD EPYC).", "r²SCAN relaxation, 2 runs (12 atoms): 22 s (160 k-points, 2 steps) and 40 s (72 k-points, 10 steps) on 16 vCPUs (AMD EPYC).", "r²SCAN single point with band energies (12 atoms, 90 k-points, bands at 138 k-points): 26 s on 16 vCPUs (Intel Xeon).", "Together these used 41 vCPU-minutes."]}}